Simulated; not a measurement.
{"formula": "RbAg2IrBr8", "space_group": "P-1", "property": "band gap", "method": {"name": "HSE06, without phonons or spin–orbit coupling", "program": "dft", "known_error": "In our tests HSE06 and r²SCAN disagreed on which magnets are half-metals, as on Co₂MnSi and Co₂FeSi, and we have no test of one spin's gap against measurement."}, "notes": ["HSE06 exaggerates a metal's splitting of the spins, and can make a half-metal of one that really has no such gap, or no moments.", "The calculation keeps the crystal's symmetry, so it could miss a gap that needs orbitals or charges to order, or atoms to pair.", "Spin–orbit coupling, which is left out, can open a gap in a partly filled 4d or 5d shell.", "An atomic sphere holds only a third to three quarters of a 4d or 5d ion's spin.", "The remaining notes are on the crystal's structure and ground state.", "Without a U, r²SCAN+rVV10 can turn an insulating oxide or halide with moments into a metal.", "r²SCAN+rVV10 can give a metal moments that are too large, or that the real one lacks, and can choose the wrong order."], "caution": "Some of these results are doubtful; see the notes after them.", "structure": {"cell": {"a": 6.518, "b": 6.484, "c": 8.516, "alpha": 76.29, "beta": 82.59, "gamma": 83.27}, "sites": [["Rb", "1a", 0, 0, 0], ["Ag", "2i", 0.4635, 0.5337, 0.2197], ["Ir", "1g", 0, 0.5, 0.5], ["Br", "2i", 0.0731, 0.5422, 0.772], ["Br", "2i", 0.1879, 0.8159, 0.3648], ["Br", "2i", 0.3279, 0.2729, 0.4883], ["Br", "2i", 0.4871, 0.2117, 0.0663]], "relaxed_in": "r²SCAN+rVV10", "starting_structure": "a calculated one from the Alexandria database"}, "values": {"band_gap_eV": 0.0, "gap_of_one_spin_eV": 0.31, "sizes_of_the_largest_moments_within_atomic_spheres_μB": {"Ir": 0.51, "Br": 0.21, "Ag": 0.1}}, "ground_state": {"method": "r²SCAN+rVV10", "program": "dft", "energy_above_hull_meV_per_atom": 47, "band_gap_eV": 0.0, "band_gap_with_spin_orbit_eV": 0.0, "magnetic_order": "ferromagnetic", "kind_of_order_is_decided_in_this_method": false}, "notes_on_the_results": {"notes": ["The bands touch, cross or nearly do, so any gap is under 0.05 eV.", "The band edges aren't followed once the gap has closed, so how far the bands overlap or have crossed is unknown.", "It is a half-metal in HSE06: the minority spin has a gap of 0.31 eV, with the Fermi level about 0.2 eV above the gap's lower edge.", "In r²SCAN+rVV10 it isn't a half-metal.", "HSE06's run for the gap ends with other moments than the ground state's: the net moment per formula unit goes from 0.35 to 0.00 μB.", "The remaining notes are on the crystal's structure and ground state.", "The crystal's relaxation moved far from the starting structure.", "The magnetic order is undecided, since the lowest states are too close to rank with confidence.", "Spin–orbit coupling takes the ground state's largest spin moment from 0.18 to 0.10 μB."]}, "run_times": {"this_property": ["HSE06 single point with band energies (12 atoms, 48 k-points, bands at 9 k-points, spin-polarised): 75 s on 32 vCPUs (Intel Xeon).", "PBEsol+U single point (12 atoms, 12 k-points, spin-polarised): 9 s on 4 vCPUs (Intel Xeon).", "HSE06 single point (12 atoms, 48 k-points, spin-polarised): 63 s on 32 vCPUs (Intel Xeon).", "Together these used 74 vCPU-minutes."]}}